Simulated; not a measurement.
{"formula": "C10H6N2O4Se2", "space_group": "P2_1/c", "property": "refractive index and optical absorption", "method": {"name": "r²SCAN+rVV10 by independent particles, moved to HSE06's gap, without excitons, local fields, phonons or spin–orbit coupling", "program": "dft", "known_error": "In our tests on three crystals of molecules or rare-gas atoms the refractive index was 6 to 9% too high, partly because their relaxed cells are denser than the measured ones."}, "notes": ["Local fields, which are strong in a molecule or a molecular ion, would lower the index most along its bonds, and can halve the birefringence, though they hardly changed a carbonate's.", "The onsets rest on HSE06's gap, which is too narrow in such crystals, and leave out excitons, which lower a real edge and so take back much of that error, or reverse it. In our two tests, that gap lay 0.3 and 0.4 eV above the measured edge of absorption.", "Coordinates of k are in the reciprocal axes of the conventional cell."], "caution": "The crystal's structure or ground state is in some doubt; see the notes after the results.", "structure": {"cell": {"a": 8.842, "b": 5.138, "c": 14.656, "beta": 123.61}, "sites": [["C", "4e", 0.0361, 0.1825, 0.0915], ["C", "4e", 0.0943, 0.1557, 0.6901], ["C", "4e", 0.1635, 0.0005, 0.1197], ["C", "4e", 0.3069, 0.0304, 0.2389], ["C", "4e", 0.3492, 0.167, 0.8865], ["H", "4e", 0.2492, 0.1437, 0.9073], ["H", "4e", 0.4482, 0.1859, 0.4389], ["H", "4e", 0.4181, -0.0173, 0.8967], ["O", "4e", 0.0147, 0.5286, 0.1961], ["O", "4e", 0.4385, 0.6079, 0.7946], ["N", "4e", 0.2585, 0.2448, 0.2745], ["Se", "4e", 0.1866, 0.7366, 0.0393]], "relaxed_in": "r²SCAN+rVV10", "starting_structure": "a measured one from the Crystallography Open Database"}, "values": {"refractive_index_at_long_wavelengths": 2.0, "electronic_permittivity": 4.03, "refractive_index_at_589_nm": 1.79, "refractive_index_at_589_nm_by_polarisation": {"along b": 1.35, "at 11° from c": 1.84, "at 45° from a": 2.18}, "birefringence_at_long_wavelengths": 0.407, "birefringence_at_589_nm": 0.836, "abbe_number": null, "onset_of_direct_absorption_at_1_per_μm_eV": 1.89, "onset_above_band_gap_eV": 0.01, "onset_of_direct_absorption_at_10_per_μm_eV": 1.91, "direct_absorption_at_589_nm_per_μm": 11, "efficiency_of_an_ideal_solar_cell_0.5_μm_thick_by_direct_absorption_percent": 23.5}, "ground_state": {"method": "r²SCAN+rVV10", "program": "dft", "energy_above_hull_meV_per_atom": 301, "magnetic_order": "none"}, "notes_on_the_results": {"notes": ["Every transition is moved up by 0.73 eV, which makes the least direct gap 1.89 eV, as in HSE06. That is also its band gap, to within 0.02 eV.", "The transition across r²SCAN+rVV10's least direct gap, at a point near k = (0, 0.37, 0.03), is weak: its Kane energy 2|p|²/m is 0.20 eV, as a mean over polarisations. That is summed over the 2 transitions within about 0.03 eV of the lowest. The first transition at that point whose mean Kane energy is 1 eV or more lies 2.91 eV higher. But absorption is strong just above that gap, so the transition across the least direct gap doesn't describe the edge.", "Some polarisation reaches 1 per μm at 1.89 eV, and each has done so by 3.01 eV. But they don't all reach it at once until 3.69 eV.", "Up to 9 eV, the mean ε₂, smoothed by 0.1 eV, has 6 peaks, of which the lowest in energy and the most prominent are 3.1 at 2.0 eV, 2.4 at 2.6 eV, 6.1 at 4.8 eV and 4.1 at 6.6 eV.", "Light of 589 nm lies above the direct gap, so the index there is the real part of a complex one, which we haven't tested and which can change fast with the wavelength. The mean index doesn't rise from 656 nm to 486, where it is 2.88 and 2.23, so it has no Abbe number.", "The mean indices, the absorption, its onsets and the efficiency are from n and k averaged over the three principal polarisations, whose permittivities are the eigenvalues of the complex tensor. The electronic permittivity is the mean of those eigenvalues in the static limit, and so needn't be the mean index squared. At 589 nm the three polarisations have indices of 1.35, 1.84 and 2.18, and coefficients 4πk/λ of 32, 0.27 and 0.93 per μm. The onsets that are given for single polarisations are for linear ones, which needn't be these. Where the polarisations differ much, a real film or powder can be far from their mean, depending on its grains' size and orientation. Strong transitions at lower photon energies push at least one polarisation's ε₁ near or below zero there. Local fields and those transitions' lifetimes would move and weaken that resonance, so the values at this wavelength are only rough.", "Sunlight (AM1.5G) offers 17.5 mA/cm² above the band gap of 1.88 eV, of which a film 500 nm thick on a mirror, with no reflection at its front, absorbs 16.2. With only the radiative loss of a perfect absorber with that gap, a film's efficiency would be 23.5%.", "The remaining notes are on the crystal's structure and ground state.", "Its volume ends 7% smaller than in the measured structure from which it began. The calculation leaves out thermal and zero-point expansion.", "In our tests on crystals of molecules, so narrow a gap in r²SCAN+rVV10 was typically 25 to 40% narrower than HSE06's, which may itself be too narrow."]}, "run_times": {"this_property": ["HSE06 single point with band energies (48 atoms, 30 k-points, bands at 9 k-points): 52 s on 32 vCPUs (Intel Xeon).", "r²SCAN+rVV10 single point with independent-particle optics (48 atoms, 36 k-points, 18-point k-mesh for the optics, 239 bands, k·p interpolation between the k-points): 63 s on 16 vCPUs (Intel Xeon).", "r²SCAN+rVV10 single point with independent-particle optics (48 atoms, 36 k-points, 1 k-point for the optics, 59 empty bands): 44 s on 16 vCPUs (Intel Xeon).", "Together these used 56 vCPU-minutes."]}}